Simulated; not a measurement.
{"formula": "ZnIn2Te3S", "space_group": "P1", "property": "dielectric response", "method": {"name": "r²SCAN perturbation theory for the field, and r²SCAN+rVV10 finite displacements for the vibrations, at 0 K", "program": "dft", "known_error": "In our tests against measurements, in r²SCAN, electronic permittivities of main-group and closed-shell compounds were typically 4% too high (65 crystals), and static ones under 20 were 4% off (85, mostly measured at room temperature)."}, "notes": ["In our tests on crystals that have gaps under 1.5 eV and no Pb or Bi, the electronic permittivity was up to 40% off.", "The indices and the reflectance, at normal incidence, hold well below the gap and above the vibrations, and the polarisability is by Clausius and Mossotti's relation. A single permittivity is a mean over directions, and the single index and the reflectance follow from the mean electronic permittivity. The principal indices are listed lowest first, and the birefringence is their spread.", "Tensors have x along a and y in the plane of a and b, and a Born tensor is that of the atom at its site's listed position, with a row for each direction of the field. An element's sites are numbered in the structure's order.", "The listed frequencies are harmonic, at Γ and transverse, with each degenerate set given once. Stability away from Γ wasn't calculated.", "The static permittivity is for a cell that keeps its shape, so it leaves out any part from a piezoelectric strain.", "The values leave out spin–orbit coupling.", "The remaining notes are on the crystal's structure and ground state.", "The gap in r²SCAN+rVV10 is typically 20 to 30% too narrow, by our tests.", "With spin–orbit coupling a gap in r²SCAN+rVV10 is usually too narrow, so it needn't be nearer the real one than the gap without."], "caution": "Some of these results are doubtful; see the notes after them.", "structure": {"cell": {"a": 5.999, "b": 6.02, "c": 7.331, "alpha": 65.91, "beta": 65.92, "gamma": 89.04}, "sites": [["Zn", "1a", 0, 0, 0], ["In", "1a", 0.5282, 0.4681, 0.0057], ["In", "1a", 0.7731, 0.2366, 0.5255], ["Te", "1a", 0.1465, 0.055, 0.2764], ["Te", "1a", 0.3651, 0.8526, 0.7408], ["Te", "1a", 0.611, 0.6349, 0.2794], ["S", "1a", 0.9005, 0.3481, 0.7685]], "relaxed_in": "r²SCAN+rVV10", "starting_structure": "a calculated one from the Open Quantum Materials Database"}, "values": {"static_permittivity": 11.3, "electronic_permittivity": 8.08, "ionic_permittivity": 3.24, "refractive_index": 2.84, "principal_refractive_indices": [2.743, 2.882, 2.9], "birefringence": 0.158, "reflectance_below_the_gap": 0.23, "electronic_polarisability_Å3_per_formula_unit": 36.4, "static_permittivity_tensor": [[11.0, -0.1, 0.1], [-0.1, 11.3, 0], [0.1, 0, 11.7]], "electronic_permittivity_tensor": [[8.08, -0.26, 0.26], [-0.26, 8.15, 0.31], [0.26, 0.31, 8.02]], "born_charges_e": [{"site": "Zn", "mean": 2.09, "tensor": [[2.21, -0.4, 0.04], [0.39, 2.11, 0.01], [-0.08, 0.1, 1.96]]}, {"site": "In1", "mean": 2.8, "tensor": [[2.78, 0.61, 0.04], [-0.54, 2.96, -0.01], [0.07, -0.11, 2.65]]}, {"site": "In2", "mean": 2.79, "tensor": [[2.57, -0.26, 0.01], [0.15, 2.61, 0.02], [-0.02, -0.07, 3.19]]}, {"site": "Te1", "mean": -1.76, "tensor": [[-1.8, -0.42, 0.58], [-0.48, -1.69, -0.35], [0.23, -0.17, -1.79]]}, {"site": "Te2", "mean": -1.68, "tensor": [[-1.56, 0.46, 0.28], [0.47, -1.8, 0.17], [0.5, 0.4, -1.67]]}, {"site": "Te3", "mean": -1.69, "tensor": [[-1.81, -0.46, -0.52], [-0.46, -1.59, 0.71], [-0.32, 0.41, -1.68]]}, {"site": "S", "mean": -2.55, "tensor": [[-2.39, 0.48, -0.43], [0.47, -2.6, -0.55], [-0.38, -0.56, -2.66]]}], "infrared_active_frequencies_cm-1": [55, 58, 65, 71, 79, 90, 126, 143, 151, 160, 161, 168, 170, 173, 178, 224, 284, 288], "permittivity_that_each_adds": [0.04, 0.08, 0.04, 0.04, 0.04, 0.34, 0.08, 0.13, 0.01, 0.48, 0.22, 0.35, 0.3, 0.16, 0.16, 0.11, 0.31, 0.35], "other_optical_frequencies_cm-1": [], "highest_polar_longitudinal_frequency_cm-1": 307}, "ground_state": {"method": "r²SCAN+rVV10", "program": "dft", "energy_above_hull_meV_per_atom": 42, "magnetic_order": "none"}, "notes_on_the_results": {"notes": ["The least direct gap is only 1.32 eV in r²SCAN+rVV10, whose gaps are usually too narrow, so the electronic permittivity and the figures that grow with it may be too large. In our tests r²SCAN's ε∞ was 7% above measurement in GaAs, but 29% in Cu₂O, whose band edge has d states.", "Of the 3.24 that the ions add to the mean permittivity, 0.48 comes from the vibration at 160 cm⁻¹ (kinetic energy 53% Zn, 33% Te and 13% In), 0.35 from that at 288 cm⁻¹ (88% S and 11% In) and 0.35 from that at 168 cm⁻¹ (52% In and 45% Te). The lowest vibration that adds 0.1 or more is at 90 cm⁻¹ (60% Te and 32% In), and adds 0.34. The polar vibrations' mean frequency, weighted by what each adds and taken over inverse squares, is 137 cm⁻¹. That leaves out those under 58 cm⁻¹, which together add only 0.04.", "The lowest optical vibration's kinetic energy is 50% Te, 36% In and 10% Zn, and the highest one's 88% S and 11% In."]}, "run_times": {"this_property": ["r²SCAN+rVV10 finite-difference Γ-point phonons with their ground state (7 atoms, 150 k-points): 3.5 min on 16 vCPUs (Intel Xeon).", "r²SCAN DFPT permittivity and Born charges with their ground state (7 atoms, 150 k-points, 448-point k-mesh for the density and further k-points of its own for the field's response): 2.1 min on 16 vCPUs (AMD EPYC).", "Together these used 91 vCPU-minutes."]}}